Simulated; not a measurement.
{"formula": "Fr2KLuCl6", "space_group": "Fm-3m", "property": "spin–orbit splittings at the band edges", "method": {"name": "r²SCAN with spin–orbit coupling", "program": "dft", "known_error": "In our tests on 11 semiconductors with no atom heavier than tellurium, r²SCAN's split-off energies were typically 5% under the measured ones (in Carrier and Wei, arXiv:cond-mat/0403409), while its gaps are usually too narrow, and its spin splittings have had only one test against measurement (Sakano et al., arXiv:1205.3005)."}, "notes": ["The bands, and so the gap, were made self-consistent with spin–orbit coupling, with no atom moved.", "The crystal has an inversion, which with time reversal keeps every level twofold, so no band's spins are split.", "The remaining notes are on the crystal's structure and ground state.", "Nearly all the compounds of Fr from which the hull is built are copies of like elements' compounds, so a missing competing phase is likelier than usual.", "The gap of a halide in r²SCAN+rVV10 is typically 25 to 35% too narrow, by our tests."], "structure": {"cell": {"a": 11.01}, "sites": [["Fr", "8c", 0.25, 0.25, 0.25], ["K", "4a", 0, 0, 0], ["Lu", "4b", 0.5, 0.5, 0.5], ["Cl", "24e", 0.267, 0, 0]], "relaxed_in": "r²SCAN+rVV10", "starting_structure": "a guess, made by putting other elements into another crystal's structure, with its cell estimated from like compounds, by learned potentials and a fit to DFT's volumes"}, "values": {"r²SCAN_gap_without_the_coupling_eV": 5.85, "r²SCAN_gap_with_the_coupling_eV": 5.84, "valence_top_at": "Γ", "conduction_bottom_at": "Γ", "valence_spin_splitting_meV": 0, "valence_spin_splitting_coefficient_α_eV_Å": 0, "conduction_spin_splitting_meV": 0, "conduction_spin_splitting_coefficient_α_eV_Å": 0}, "ground_state": {"method": "r²SCAN+rVV10", "program": "dft", "energy_above_hull_meV_per_atom": 0, "magnetic_order": "none"}, "notes_on_the_results": {"notes": ["Without the coupling, the valence edge at Γ is a threefold level. With it, the second pair of levels there lies under 1 meV lower than the first, and the third 32 meV lower. The closest fit to one threefold level has a split-off energy of 32 meV. That doesn't count as a value, since without the coupling another level lies only 100 meV beyond it, and may be among those pairs.", "Without the coupling, the conduction edge isn't a threefold level that lies clear of the other bands, so it gets no split-off energy."]}, "run_times": {"this_property": ["r²SCAN single point, 2 runs (10 atoms): 15 s (3×3×3 k-mesh) and 16 s (5×5×5 k-mesh) on 4 vCPUs (Intel Xeon).", "r²SCAN single point with band energies, 2 runs (10 atoms, 3×3×3 k-mesh): 13 s (bands at 2 k-points) and 22 s (bands at 20 k-points) on 4 vCPUs (Intel Xeon).", "r²SCAN+SOC single point with band energies (10 atoms, 3×3×3 k-mesh, with a search for the band edges over many further k-points): 2.2 min on 16 vCPUs (Intel Xeon).", "Together these used 40 vCPU-minutes."]}}